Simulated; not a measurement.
{"formula": "Ce2O2BrCl", "space_group": "P4mm", "property": "effective masses", "method": {"name": "r²SCAN+U without spin–orbit coupling or phonons, as the bare bands' conductivity masses, averaged over each edge's carriers at 300 K", "program": "The DFT code and BoltzTraP2 26.3.1"}, "notes": ["A carrier's mass is the harmonic mean over directions.", "The distance to the next band is the least at one k-point, among the states within 0.1 eV of the edge.", "The masses are averaged over magnetic domains.", "A density-of-states mass is that of one band with both spins which would hold as many carriers.", "The moments are held in their order, which a real crystal may have lost at 300 K. Another order, even of nearly the same energy, can halve or double a heavy mass.", "Values are capped at 50 mₑ. A heavier mass is only rough, and the interpolation's noise can make it far too light.", "These masses can depend strongly on the U, and with the same U two codes differed by a quarter in one of our tests. Real carriers in such a crystal may hop as small polarons, which are left out.", "The remaining notes are on the crystal's structure and ground state.", "In our tests on UO₂, CeO₂ and CeF₃, the gap in r²SCAN+U was about 1 to 3 eV too narrow (against the measured gaps in Chen and Kaltsoyannis, J. Phys. Chem. C 126, 11426, 2022; Lukens et al., Chemical Science, 2023; and Itoh et al., Journal of Luminescence, 2009).", "r²SCAN+U can choose the wrong magnetic order, or give one to a crystal that really has none."], "caution": "Some of these results are doubtful; see the notes after them.", "values": {"electron_mass_mₑ": 1.9, "electron_masses_by_direction_mₑ": {"in the ab plane": 1.5, "along c": 3.9}, "electron_density_of_states_mass_mₑ": 1.1, "effective_density_of_conduction_states_at_300_K_per_cm3": 3.1e+19, "conduction_bottom_at": "Γ", "distance_to_the_next_conduction_band_of_its_spin_eV": 0.12, "distance_to_the_conduction_bottom_of_the_other_spin_eV": 0.51, "hole_mass_mₑ": 14, "hole_masses_by_direction_mₑ": {"in the ab plane": 9.5, "along c": "over 50"}, "hole_density_of_states_mass_mₑ": 7.6, "effective_density_of_valence_states_at_300_K_per_cm3": 5.2e+20, "valence_top_at": "Z", "distance_to_the_next_valence_band_of_its_spin_eV": 0.08, "distance_to_the_valence_top_of_the_other_spin_eV": 2.59}, "structure": {"cell": {"a": 4.086, "c": 7.271}, "sites": [["Ce", "1a", 0, 0, 0], ["Ce", "1b", 0.5, 0.5, 0.3287], ["O", "2c", 0.5, 0, 0.1668], ["Br", "1a", 0, 0, 0.5403], ["Cl", "1b", 0.5, 0.5, 0.8181]], "relaxed_in": "r²SCAN+U (U = 1 eV on Ce)", "starting_structure": "a calculated one from the Open Quantum Materials Database"}, "ground_state": {"method": "r²SCAN+U", "program": "dft", "energy_above_hull_meV_per_atom": 5, "magnetic_order": "ferromagnetic", "kind_of_order_is_decided_in_this_method": false}, "notes_on_the_results": {"notes": ["The valence band comes within 0.02 eV of its top at Γ too.", "Holes, whose edge lies at Z: 9.50 mₑ in the ab plane and 1400 along c, with a harmonic mean of 14.2. Their band comes within 0.02 eV of that edge at Γ, where the gap counts as direct. Their density-of-states mass, that of one band with both spins which would hold as many carriers as all their valleys do, is 7.57 mₑ. At the edge's own wavevector, the next band of its spin lies 0.18 eV lower. Among the states within 0.1 eV of the edge, that vertical distance falls to about 0.08 eV. The other spin's edge lies about 2.59 eV lower.", "HSE06 puts the valence top at X, so the holes' masses may differ from these.", "The gap of these bands, 1.33 eV, is well under HSE06's, 3.09, so their edges may be other states than the real ones, or have other shapes.", "The conduction band may be cerium's 4f, which r²SCAN misplaces.", "The remaining notes are on the crystal's structure and ground state.", "The magnetic order is undecided, since the lowest states are too close to rank with confidence.", "The gap depends on the order: in r²SCAN+U and on the same k-points, another state, with opposed spins and no net moment, has a gap that is 0.06 eV wider.", "An order of the f orbitals strains the crystal by up to 0.3% and shifts atoms by up to 0.01 Å, which is averaged out in the structure that is given."], "on_the_method": {"known_error": "We have no test on magnets or on bands as narrow as its holes', whose masses depend strongly on the functional and the U, and whose real carriers often hop as small polarons."}}, "run_times": {"this_property": ["r²SCAN+U single point with band energies, 2 runs (6 atoms, 384 k-points, spin-polarised): 81 s (bands at 80 k-points) and 93 s (bands at 55 k-points) on 4 vCPUs (Intel Xeon).", "r²SCAN+U single point with band energies, 3 runs (6 atoms, 384 k-points, spin-polarised): from 37 s (bands at 87 k-points) to 95 s (bands at 320 k-points) on 16 vCPUs (Intel Xeon), summing to 3.0 min.", "BoltzTraP2, band interpolation and Boltzmann transport (6 atoms, 6 bands, 194 irreducible k-points): 7 s on 4 vCPUs (AMD EPYC).", "Together these used 61 vCPU-minutes."]}}